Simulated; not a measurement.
{"formula": "GaN", "space_group": "P6_3mc", "property": "a dopant's or impurity's charge states, levels and formation energy", "of": {"defect": "C on N's site"}, "series": ["Guests on N's site in GaN (P6_3mc)", "C on N's site in different crystals"], "results": {"r²SCAN": {"method": {"name": "r²SCAN supercell at one k-point, searched from several starting structures in PBEsol, corrected for its size, and set against HSE06's band edges, with the energies of the states that are stable or nearly so from a larger supercell of 140 atoms", "program": "VASP 6.6.1 for the supercells and the alignment of the band edges, and our DFT code for the host's permittivities, gap in HSE06 and competing phases, with our own scripts for the search, the relaxations and the size correction", "known_error": "As it's run here, 23 levels of single acceptors were 0.20 eV from measured ones on average, or 48% of their mean depth, and mostly too deep. It gave no value for 1 more, which may be the harder ones. The tests of the method as it's run here weren't blind: the calculation, and our rules for which values count, were refined after results on those cases had been seen, though nothing was fitted to them. With earlier builds and no larger supercell, a blind test missed our pass mark on 15 acceptors, whose depths were 0.20 eV from measured ones on average (75% of the mean depth), and mostly too large. Formation energies were checked only for 8 interstitial 3d metals in Si, and were 0.43 eV (16%) from measured ones on average, and mostly too low.", "formation_energies": "They are VASP's, all lowered by 0.09 eV, which is our DFT code's difference from it on single points at a charge of −1, each with its own elements. That is because VASP's PAW files here are lighter."}, "values": {"host_band_gap_in_HSE06_eV": 3.21, "transition_levels": [{"charges": "0/-1", "above_valence_band_eV": 0.98, "below_conduction_band_eV": 2.23}], "formation_energy_with_fermi_level_at_valence_band_top_eV": {"+1": 2.68, "0": 2.57, "-1": 3.55}, "formation_energy_with_fermi_level_in_mid_gap_eV": 1.95, "growth_for_these_energies": {"favours_the_defect": "most", "chemical_potentials_from_elements_at_0_K_eV": {"C": 0.0, "N": -1.3}, "in_equilibrium_with": ["elemental C", "elemental Ga"]}, "unpaired_electrons": {"0": 1, "-1": 0}, "capture_of_a_carrier": {"charge_before": 0, "captures": "electron", "zero_phonon_line_eV": 2.23, "relaxation_energy_eV": 0.44, "mean_phonon_energy_meV": 63, "huang_rhys_factor": 7.0, "classical_barrier_to_nonradiative_capture_eV": 1.84, "emission_peak_if_radiative_eV": 1.8, "emission_width_at_300_K_eV": 0.43}}, "bader_charges": {"method": "Bader's partition of r²SCAN's density in our DFT code, on VASP's structures and spins, in units of e. They are usually much smaller than formal charges.", "by_the_cell's_charge": {"0": {"guest": -1.5, "atom_that_it_replaces": -1.67, "nearest_neighbours": [{"element": "Ga", "count": 4, "mean_charge": 1.57, "in_the_perfect_crystal": 1.67}]}, "−1": {"guest": -1.71, "atom_that_it_replaces": -1.67, "nearest_neighbours": [{"element": "Ga", "count": 4, "mean_charge": 1.55, "in_the_perfect_crystal": 1.67}]}}}, "second_code": {"method": "Our DFT code repeated the stable states in r²SCAN as single points on VASP's structures and spins, with its own PAW files and its own energies of the elements. It then searched each for a lower electronic state, with the spin free and the atoms held. The structures, the band edges, any change in a larger supercell and any hydrogen-like estimate are taken from the first calculation, so those aren't checked.", "levels_above_valence_band": {"(0/−1)": {"VASP_eV": 0.98, "dft_eV": 0.98, "difference_as_percent_of_the_gap": 0.0}}, "formation_energy_from_the_elements_in_mid_gap": {"VASP_eV": 3.33, "dft_eV": 3.25, "difference_as_percent": -2.6}, "search_by_charge": {"0": "It found no state more than 0.05 eV lower.", "−1": "It found no state more than 0.05 eV lower."}}, "g0w0": {"method": "Our DFT code ran G₀W₀ from r²SCAN, without spin–orbit coupling, on the host's own cell, with a k-mesh of 5×5×3, and on the defect's closed shells, with the supercell's 72 sites and one k-point. A closed shell's quasiparticle gives the level with the atoms held, and our own code corrects that for the cell's size, taking its charge as a point. VASP's energy of the relaxation that follows is added where an electron leaves, and subtracted where one arrives. A level that takes several electrons at once is the mean of its steps. These levels weren't converged in the cell's size or checked against measurements, and a d or f level can depend strongly on the functional from which G₀W₀ starts.", "host's_gap_eV": 3.54, "levels": {"(0/−1)": {"r²SCAN's_level_as_percent_of_HSE06's_gap": 31, "G₀W₀'s_level_above_its_valence_band_eV": 0.85, "as_percent_of_its_gap": 24, "steps": [{"from_charge": -1, "to_charge": 0, "G₀W₀'s_level_with_the_atoms_held_eV": 0.7, "r²SCAN's_relaxation_energy_eV": 0.32, "change_in_a_larger_supercell_eV": -0.16}]}}}}, "HSE06": {"method": {"name": "HSE06 supercell at one k-point, with the atoms relaxed from where r²SCAN left them after a search in PBEsol, and corrected for its size, with r²SCAN's changes of energy in a larger supercell of 140 atoms", "program": "Our DFT code, after the semilocal runs in VASP 6.6.1, with our own scripts for the search, the relaxations and the size correction", "known_error": "As it's run here, 22 levels of single acceptors were 0.12 eV from measured ones on average, or 29% of their mean depth. It gave no value for 2 more, which may be the harder ones. The tests of the method as it's run here weren't blind: the calculation, and our rules for which values count, were refined after results on those cases had been seen, though nothing was fitted to them."}, "values": {"host_band_gap_eV": 3.21, "transition_levels": [{"charges": "+1/0", "above_valence_band_eV": 0.19, "below_conduction_band_eV": 3.02}, {"charges": "0/-1", "above_valence_band_eV": 0.79, "below_conduction_band_eV": 2.42}], "capture_of_a_carrier": {"charge_before": 0, "captures": "electron", "zero_phonon_line_eV": 2.42, "relaxation_energy_eV": 0.56, "mean_phonon_energy_meV": 63, "huang_rhys_factor": 9.0, "classical_barrier_to_nonradiative_capture_eV": 1.52, "emission_peak_if_radiative_eV": 1.86, "emission_width_at_300_K_eV": 0.48}}}, "DD-RSH-CAM": {"method": {"name": "DD-RSH-CAM supercell at one k-point, with the atoms relaxed from where r²SCAN left them after a search in PBEsol, and corrected for its size, with r²SCAN's changes of energy in a larger supercell of 140 atoms", "program": "Our DFT code, after the semilocal runs in VASP 6.6.1, with our own scripts for the search, the relaxations and the size correction", "known_error": "As it's run here, 20 levels of single acceptors were 0.53 eV from measured ones on average, or 122% of their mean depth, and mostly too deep. We count that as a miss. It gave no value for 4 more, which may be the harder ones. The tests of the method as it's run here weren't blind: the calculation, and our rules for which values count, were refined after results on those cases had been seen, though nothing was fitted to them."}, "values": {"host_band_gap_eV": 3.63, "transition_levels": [{"charges": "+1/0", "above_valence_band_eV": 0.59, "below_conduction_band_eV": 3.05}, {"charges": "0/-1", "above_valence_band_eV": 1.2, "below_conduction_band_eV": 2.43}], "capture_of_a_carrier": {"charge_before": 0, "captures": "electron", "zero_phonon_line_eV": 2.43, "relaxation_energy_eV": 0.63, "mean_phonon_energy_meV": 63, "huang_rhys_factor": 10.1, "classical_barrier_to_nonradiative_capture_eV": 1.27, "emission_peak_if_radiative_eV": 1.8, "emission_width_at_300_K_eV": 0.51}}}}, "formation_energy_from_the_elements_in_mid_gap": {"about": "The guest comes from its element at 0 K, and any atom that it replaces returns to its own, so no compound limits their chemical potentials. The Fermi level is in the middle of HSE06's gap, and each method has its own lowest charge there. The elements have r²SCAN's structures and magnetic orders in each method, but for weak moments and moves worth under 0.05 eV, and any change that r²SCAN found in a larger supercell is added in each. Unless it's noted otherwise, the r²SCAN and rev-vdW-DF2 values are VASP's, shifted by our DFT code's difference from it on single points in r²SCAN. The HSE06 value comes from the same code and supercells as its levels, with no dispersion forces. The rev-vdW-DF2 value comes from single points in VASP on r²SCAN's structures and spins, at each charge within 0.5 eV of the lowest in r²SCAN. HSE06's and rev-vdW-DF2's formation energies haven't been checked against measurements.", "r²SCAN": {"program": "VASP, shifted towards our DFT code", "charge": -1, "energy_eV": 3.25}, "HSE06": {"program": "our DFT code", "charge": -1, "energy_eV": 3.18, "by_charge_with_fermi_level_at_valence_band_top_eV": {"+1": 3.81, "0": 4.0, "−1": 4.79}}, "rev-vdW-DF2": {"program": "VASP, shifted towards our DFT code", "charge": -1, "energy_eV": 3.15}, "agreement": {"on_the_sign": "they agree", "spread_eV": 0.1, "spread_as_percent_of_the_mean_size": 3}}, "explaining_quantities": {"about": "These are for the first supercell, and the charges that came out stable, except those whose energy is only an estimate. Each functional relaxes from the last one's structure, and stops once it's predicted to gain under 8 meV more (16 in r²SCAN, after its first step), so distances may be a few hundredths of an Å off its own minimum, or still the last one's. One k-point can split bonds that should be equal, by as much as 6% for a soft centre in a narrow gap, and so a splitting of that size doesn't show a real distortion. A guest's move off its site may be false too. Orbitals are Kohn–Sham ones at the supercell's one k-point, which misses the band edges, and count from that functional's own valence-band top with no correction for the cell's charge, so they aren't transition levels. The nearest atoms needn't all be bonded.", "host_band_edges_on_r²SCAN's_structure_with_the_mean_potentials_aligned": {"r²SCAN": {"valence_band_top_eV": 0.0, "conduction_band_bottom_eV": 2.33}, "HSE06": {"valence_band_top_eV": -0.56, "conduction_band_bottom_eV": 2.65}}, "host_static_permittivity_in_r²SCAN_principal_values": [9.6, 9.6, 10.6], "r²SCAN": {"moments_and_shares": "within VASP's atomic spheres", "nearest_atoms_of_the_replaced_atom_Å": {"Ga": [1.95, 1.95, 1.95, 1.95]}, "by_charge": {"0": {"nearest_atoms_Å": {"Ga": [1.95, 1.95, 1.96, 2.01]}, "guest_off_its_site_Å": 0.03, "largest_move_of_a_host_atom_Å": 0.05, "the_cell's_moment_μB": 1, "moment_on_the_guest_μB": 0.25, "highest_filled_orbital": {"eV": -0.03, "percent_on_the_guest": 11}, "lowest_empty_orbital": {"eV": 0.56, "percent_on_the_guest": 23}}, "-1": {"no_atom_moved_in_this_functional": true, "nearest_atoms_Å": {"Ga": [1.92, 1.92, 1.92, 1.93]}, "guest_off_its_site_Å": 0.0, "largest_move_of_a_host_atom_Å": 0.04, "the_cell's_moment_μB": 0, "highest_filled_orbital": {"eV": 0.37, "percent_on_the_guest": 19}, "lowest_empty_orbital": {"eV": 3.48, "percent_on_the_guest": 1}}}}, "HSE06": {"moments_and_shares": "Hirshfeld's and Voronoi's, in our DFT code", "nearest_atoms_of_the_replaced_atom_Å": {"Ga": [1.95, 1.95, 1.95, 1.95]}, "by_charge": {"+1": {"nearest_atoms_Å": {"Ga": [1.99, 2.06, 2.06, 2.09]}, "guest_off_its_site_Å": 0.06, "largest_move_of_a_host_atom_Å": 0.13, "the_cell's_moment_μB": 2, "moment_on_the_guest_μB": 0.83, "highest_filled_orbital": {"eV": -0.24, "percent_on_the_guest": 2}, "lowest_empty_orbital": {"eV": 0.9, "percent_on_the_guest": 39}}, "0": {"nearest_atoms_Å": {"Ga": [1.96, 1.96, 1.98, 2.04]}, "guest_off_its_site_Å": 0.05, "largest_move_of_a_host_atom_Å": 0.07, "the_cell's_moment_μB": 1, "moment_on_the_guest_μB": 0.41, "highest_filled_orbital": {"eV": -0.02, "percent_on_the_guest": 19}, "lowest_empty_orbital": {"eV": 1.33, "percent_on_the_guest": 39}}, "-1": {"nearest_atoms_Å": {"Ga": [1.92, 1.92, 1.92, 1.94]}, "guest_off_its_site_Å": 0.0, "largest_move_of_a_host_atom_Å": 0.03, "the_cell's_moment_μB": 0, "highest_filled_orbital": {"eV": 0.37, "percent_on_the_guest": 29}, "lowest_empty_orbital": {"eV": 4.37, "percent_on_the_guest": 1}}}}, "DD-RSH-CAM": {"moments_and_shares": "Hirshfeld's and Voronoi's, in our DFT code", "nearest_atoms_of_the_replaced_atom_Å": {"Ga": [1.95, 1.95, 1.95, 1.95]}, "by_charge": {"+1": {"nearest_atoms_Å": {"Ga": [2.0, 2.08, 2.08, 2.12]}, "guest_off_its_site_Å": 0.07, "largest_move_of_a_host_atom_Å": 0.15, "the_cell's_moment_μB": 2, "moment_on_the_guest_μB": 0.92, "highest_filled_orbital": {"eV": -0.27, "percent_on_the_guest": 2}, "lowest_empty_orbital": {"eV": 1.64, "percent_on_the_guest": 42}}, "0": {"nearest_atoms_Å": {"Ga": [1.97, 1.97, 1.99, 2.06]}, "guest_off_its_site_Å": 0.06, "largest_move_of_a_host_atom_Å": 0.07, "the_cell's_moment_μB": 1, "moment_on_the_guest_μB": 0.44, "highest_filled_orbital": {"eV": 0.05, "percent_on_the_guest": 23}, "lowest_empty_orbital": {"eV": 2.08, "percent_on_the_guest": 41}}, "-1": {"nearest_atoms_Å": {"Ga": [1.93, 1.93, 1.93, 1.94]}, "guest_off_its_site_Å": 0.0, "largest_move_of_a_host_atom_Å": 0.04, "the_cell's_moment_μB": 0, "highest_filled_orbital": {"eV": 0.45, "percent_on_the_guest": 32}, "lowest_empty_orbital": {"eV": 4.9, "percent_on_the_guest": 1}}}}}, "structure": {"host": {"relaxed_in": "r²SCAN", "relaxed_by": "our DFT code", "cell": {"a": 3.184, "c": 5.184}, "sites": [["Ga", "2b", "1/3", "2/3", 0], ["N", "2b", "1/3", "2/3", 0.3768]], "starting_structure": "a calculated one from the Materials Project"}, "defect_in_r²SCAN": {"supercell_vectors_Å": [[9.552, 0.0, 0.0], [4.776, 8.272, 0.0], [0.0, 0.0, 10.369]], "the_16_nearest_atoms_from_the_guest_by_charge_Å": {"0": [["Ga", 0.0, 0.0, -1.95], ["Ga", -0.06, 1.83, 0.67], ["Ga", 1.56, -0.98, 0.68], ["Ga", -1.62, -0.95, 0.71], ["N", 3.16, -0.03, 0.02], ["N", 1.57, 2.74, 0.02], ["N", -1.61, -0.93, -2.59], ["N", -0.01, 1.84, -2.6], ["N", 1.6, -0.94, -2.6], ["N", -3.2, -0.02, 0.03], ["N", -1.61, -2.78, 0.03], ["N", -1.63, 2.76, 0.02], ["N", -0.02, 1.84, 2.63], ["N", 1.59, -0.94, 2.63], ["N", 1.59, -2.8, 0.02], ["N", -1.61, -0.94, 2.65]], "-1": [["Ga", -1.57, -0.9, 0.63], ["Ga", 1.57, -0.9, 0.63], ["Ga", 0.0, 1.81, 0.63], ["Ga", 0.01, 0.01, -1.93], ["Ga", 0.01, 0.01, 3.19], ["N", -1.61, -2.76, 0.0], ["N", 1.61, -2.76, 0.0], ["N", -1.6, -0.92, 2.61], ["N", -3.2, 0.0, 0.0], ["N", -1.59, 2.78, 0.0], ["N", 3.2, 0.0, 0.0], ["N", 1.6, 2.78, 0.0], ["N", 1.62, -0.92, 2.61], ["N", -1.59, -0.92, -2.63], ["N", 0.01, 1.87, 2.61], ["N", 1.61, -0.91, -2.63]]}}}, "notes": {"on all the methods": ["Charges from +1 to −1 were calculated, in a supercell of 72 atoms whose images lie 9.6 Å apart. There, at one mean-value k-point, away from Γ, VASP relaxed 24 defect structures with PBEsol, and then, with r²SCAN, the best at each charge that the defect held. A relaxation stops, often at its first step in the second functional, once it is predicted to gain under 4 meV more in the first or 8 meV in the second (16 after its first step), and that gain is counted. One that runs out of steps may have up to 50 meV left. The size correction (after Kumagai and Oba) uses a static permittivity of 9.6 to 10.6 by axis. Of the structures in PBEsol, 12 began from random distortions, at charges of +1, 0 and −1. Where PBEsol left other forms near the best there, the lowest few were relaxed in r²SCAN too. That stage found no clearly lower state that is counted.", "Only the nearest neighbours are listed, so longer bonds may be left out.", "Every value leaves out spin–orbit coupling, which in r²SCAN hardly changes the host's gap.", "The host was relaxed with its symmetry kept. On a coarser k-mesh that both codes took, VASP's gap with the supercell's PAW files differs from our DFT code's in HSE06 by −0.009 eV (−0.3%), and in DD-RSH-CAM by −0.003 eV (−0.1%).", "DD-RSH-CAM's share of exact exchange comes from the electronic permittivity in r²SCAN, and wasn't made self-consistent. Fitted to the screening in the random-phase approximation on r²SCAN's bands, its inverse range is 1.44 Å⁻¹.", "The search can still miss a lower structure. In 91 settled defects of a random sample, twelve further random starting structures at each charge that they held lowered the least energy at some Fermi level by over 0.1 eV in 11, in r²SCAN's first supercell. The median of those falls was 0.4 eV (17% of the gap), and the largest 1.9 eV. Counting unstable charges too, 27 of 424 states fell by over 0.1 eV. This record's values include no such further random structures.", "To scale any error here, 0.1 eV is 3.1% of this crystal's gap in HSE06. The tests and other runs of ours that the methods' notes cite mostly used earlier builds of the programs."], "on r²SCAN": ["Aligned by the mean electrostatic potential, HSE06's valence-band top lies 0.56 eV below r²SCAN's, and its conduction-band bottom 0.32 eV above r²SCAN's, whose gap is 2.33 eV with the supercell's settings. Unless it is said below, a deep level stays put while those edges move, so its depth changes by that edge's shift.", "With r²SCAN, VASP also relaxed the states that are stable or nearly so in a larger supercell, of 140 atoms whose images lie 12.2 Å apart, and corrected them likewise. That changed their energies by +0.08 eV at +1, +0.11 eV at 0, +0.16 eV at 0 with the hole trapped and −0.05 eV at −1. The results include those changes, while the structures and the relaxation that follows a capture are the first cell's. Any other charge takes the change of the nearest one that was repeated without a trapped carrier. Counting from the valence-band top, the first cell alone gave (0/−1) at 1.14 eV. A still larger cell might move (0/−1) by up to as much again, either way.", "No positive state was found to be stable in the gap (though the crossing (+1/0) lies only 0.11 eV inside the valence band).", "At a charge of −1, it has 4 Ga at 1.92 Å, where N had 4 Ga at 1.95 Å. At a charge of 0, with one unpaired electron and 32% of the atoms' spin on one C, it has 4 Ga at 1.95 to 2.01 Å, where N had 4 Ga at 1.95 Å.", "At a charge of 0 the defect can capture an electron from the conduction-band bottom, which frees 2.23 eV. The atoms then move, by 1.2 amu^½ Å in mass-weighted distance, and give 0.44 eV to phonons, so the emission peaks at 1.80 eV. Of that relaxation, 0.17 eV is the correction for the cell's size, mostly for the ions' polarisation beyond it. The motion and its forces are only those within the cell. By the forces that set off that motion, the phonons' mean energy is 63 meV, and so the Huang–Rhys factor is 7.0. That makes the band 0.39 eV wide at half its height in the cold, and 0.43 eV at 300 K. The two states' parabolas cross 1.8 eV up, which is the classical barrier to capture without light. Any error in HSE06's gap passes into these energies. Stiff modes rule the phonons' mean energy, so the Huang–Rhys factor is a lower bound. In our tests of an earlier version of this method in GaN, emission peaks were 0.15 to 0.9 eV too low, or 4 to 26% of its gap.", "N₂ is taken as no richer than at 1000 K and 1 bar, and all else is at 0 K.", "At a charge of +1, where it isn't stable, the last carriers may be the band's own, which only so small a cell holds near the defect. HSE06 often makes so wide a gap too narrow, by a few tenths of an eV or, in the widest, by over 2 eV, so levels may lie further from one edge or both than is given, and one just inside the true gap may be missed. The edges' error also passes into the formation energies of charged states, and of those with a shallow or localised carrier.", "The chemical potentials rest on energies at 0 K in r²SCAN, by our DFT code, of the elements, the host and any competing phases, each relaxed within its symmetry and searched for lower magnetic states in small cells. Those phases were picked from lists of known and predicted crystals by earlier calculations and learned potentials' estimates, so one may have been missed. Unmeasured cells that seem to be only the host with a little of the guest weren't counted."], "on HSE06": ["Our DFT code then relaxed the perfect cell and four of the defect's structures in HSE06, on the same lattice. The perfect cell's atoms hardly moved. The valence-band top and the gap of 3.21 eV are HSE06's by our DFT code for the crystal's own cell, whose atoms were relaxed likewise, but on a k-mesh and with its symmetry kept. That hardly changed the gap.", "The study in r²SCAN doesn't give +1 as a stable charge. In the hybrid, our test of the orbitals doesn't show the last carriers there to be the band's own. They may still lie largely on the host's atoms, so that charge is less sure.", "At each structure's end our DFT code searched for a lower electronic state, with the net spin free. The atoms were held in that search, so it can miss a state that is lower only once they have moved. For the states that count it found none more than 0.03 eV lower.", "With r²SCAN, VASP also relaxed the states that are stable or nearly so in a larger supercell, of 140 atoms whose images lie 12.2 Å apart, and corrected them likewise. That changed their energies by +0.08 eV at +1, +0.11 eV at 0 and −0.05 eV at −1. HSE06 wasn't run in that cell, and its energies at those charges are given the same changes. A still larger cell might move a level by up to as much again, either way. Any other charge takes the change of the nearest one that was repeated without a trapped carrier. Where its own hole is spread and not trapped, that state takes the change of the one without it.", "As the Fermi level rises through the gap, the defect's charge goes from +1 to 0, then −1. (+1/0) lies 0.19 eV above the valence-band top and 3.02 eV below the conduction-band bottom. (0/−1) lies 0.79 eV above the valence-band top and 2.42 eV below the conduction-band bottom.", "Counting from the valence-band top, the study from r²SCAN's energies, in the same gap, has (0/−1) at 0.98 eV.", "At a charge of −1, it has 4 Ga at 1.93 Å, where N had 4 Ga at 1.95 Å. At a charge of 0, with one unpaired electron and 41% of the atoms' spin on one C, it has 4 Ga at 1.96 to 2.04 Å, where N had 4 Ga at 1.95 Å. At a charge of +1, with two unpaired electrons and 42% of the atoms' spin on one C, it has 4 Ga at 1.99 to 2.09 Å, where N had 4 Ga at 1.95 Å.", "The defect's own relaxation in HSE06 gained 0.14 eV at +1, 0.01 eV at 0 and 0.00 eV at −1.", "At a charge of 0 the defect can capture an electron from the conduction-band bottom, which frees 2.42 eV. The atoms then move, by 1.4 amu^½ Å in mass-weighted distance, and give 0.56 eV to phonons, so the emission peaks at 1.86 eV. Of that relaxation, 0.18 eV is the correction for the cell's size, mostly for the ions' polarisation beyond it. The motion and its forces are only those within the cell. By the forces that set off that motion, the phonons' mean energy is 63 meV, and so the Huang–Rhys factor is 9.0. That makes the band 0.44 eV wide at half its height in the cold, and 0.48 eV at 300 K. The two states' parabolas cross 1.5 eV up, which is the classical barrier to capture without light. Any error in HSE06's gap passes into these energies. Stiff modes rule the phonons' mean energy, so the Huang–Rhys factor is a lower bound. This hybrid's light, as it's calculated here, wasn't checked against measurement.", "HSE06 often makes so wide a gap too narrow, by a few tenths of an eV or, in the widest, by over 2 eV, so levels may lie further from one edge or both than is given, and one just inside the true gap may be missed."], "on DD-RSH-CAM": ["Our DFT code then relaxed the perfect cell and four of the defect's structures in DD-RSH-CAM, on the same lattice. The perfect cell's atoms hardly moved. The valence-band top and the gap of 3.63 eV are DD-RSH-CAM's by our DFT code for the crystal's own cell, whose atoms were relaxed likewise, but on a k-mesh and with its symmetry kept. That hardly changed the gap. DD-RSH-CAM's share of exact exchange falls from 100% at short range to 18% at long range, which is the inverse of the crystal's electronic permittivity, and is half way between at 0.3 Å.", "At each structure's end our DFT code searched for a lower electronic state, with the net spin free. The atoms were held in that search, so it can miss a state that is lower only once they have moved. For the states that count it found none more than 0.03 eV lower.", "With r²SCAN, VASP also relaxed the states that are stable or nearly so in a larger supercell, of 140 atoms whose images lie 12.2 Å apart, and corrected them likewise. That changed their energies by +0.08 eV at +1, +0.11 eV at 0 and −0.05 eV at −1. DD-RSH-CAM wasn't run in that cell, and its energies at those charges are given the same changes. A still larger cell might move a level by up to as much again, either way. Any other charge takes the change of the nearest one that was repeated without a trapped carrier. Where its own hole is spread and not trapped, that state takes the change of the one without it.", "As the Fermi level rises through the gap, the defect's charge goes from +1 to 0, then −1. (+1/0) lies 0.59 eV above the valence-band top and 3.05 eV below the conduction-band bottom. (0/−1) lies 1.20 eV above the valence-band top and 2.43 eV below the conduction-band bottom.", "Counting from the valence-band top, the study from r²SCAN's energies, in HSE06's gap of 3.2 eV, has (0/−1) at 0.98 eV. That puts (0/−1) 2.23 eV below HSE06's conduction-band bottom.", "At a charge of −1, it has 4 Ga at 1.93 Å, where N had 4 Ga at 1.95 Å. At a charge of 0, with one unpaired electron and 44% of the atoms' spin on one C, it has 4 Ga at 1.97 to 2.06 Å, where N had 4 Ga at 1.95 Å. At a charge of +1, with two unpaired electrons and 46% of the atoms' spin on one C, it has 4 Ga at 2.00 to 2.12 Å, where N had 4 Ga at 1.95 Å.", "The defect's own relaxation in DD-RSH-CAM gained 0.26 eV at +1, 0.02 eV at 0 and 0.01 eV at −1.", "At a charge of 0 the defect can capture an electron from the conduction-band bottom, which frees 2.43 eV. The atoms then move, by 1.4 amu^½ Å in mass-weighted distance, and give 0.63 eV to phonons, so the emission peaks at 1.80 eV. Of that relaxation, 0.18 eV is the correction for the cell's size, mostly for the ions' polarisation beyond it. The motion and its forces are only those within the cell. By the forces that set off that motion, the phonons' mean energy is 63 meV, and so the Huang–Rhys factor is 10. That makes the band 0.47 eV wide at half its height in the cold, and 0.51 eV at 300 K. The two states' parabolas cross 1.3 eV up, which is the classical barrier to capture without light. Any error in DD-RSH-CAM's gap passes into these energies. Stiff modes rule the phonons' mean energy, so the Huang–Rhys factor is a lower bound. This hybrid's light, as it's calculated here, wasn't checked against measurement."]}, "run_times": ["HSE06 single point, with a search for lower states, in our DFT code (72 atoms): 217 s on 8 vCPUs (AMD EPYC).", "HSE06 relaxation, with a search for lower states, in our DFT code (72 atoms): 87 s on 8 vCPUs (AMD EPYC).", "HSE06 band edges of the host in our DFT code (4 atoms): 6 s on 16 vCPUs (AMD EPYC).", "HSE06 relaxation of the host's own cell in our DFT code (4 atoms): 14 s on 8 vCPUs (Intel Xeon).", "HSE06 band edges of the host in our DFT code (4 atoms): 13 s on 8 vCPUs (AMD EPYC).", "HSE06 relaxation, with a search for lower states, in our DFT code, 3 runs (72 atoms): 17 to 56 s each on one H200.", "HSE06 relaxation, with a search for lower states, in our DFT code (72 atoms): 21 s on one H100.", "DD-RSH-CAM single point, with a search for lower states, in our DFT code (72 atoms): 358 s on 8 vCPUs (AMD EPYC).", "DD-RSH-CAM relaxation, with a search for lower states, in our DFT code (72 atoms): 154 s on 8 vCPUs (AMD EPYC).", "DD-RSH-CAM band edges of the host in our DFT code (4 atoms): 7 s on 16 vCPUs (AMD EPYC).", "DD-RSH-CAM relaxation of the host's own cell in our DFT code (4 atoms): 15 s on 8 vCPUs (AMD EPYC).", "DD-RSH-CAM band edges of the host in our DFT code (4 atoms): 21 s on 8 vCPUs (Intel Xeon).", "DD-RSH-CAM relaxation, with a search for lower states, in our DFT code, 2 runs (72 atoms): 32 to 70 s each on one H100.", "DD-RSH-CAM relaxation, with a search for lower states, in our DFT code, 2 runs (72 atoms): 29 to 46 s each on one H200.", "HSE06 single point, with a search for lower states, in our DFT code (72 atoms): 10 s on one H200.", "DD-RSH-CAM single point, with a search for lower states, in our DFT code (72 atoms): 20 s on one H200.", "HSE06 single point of a reference in our DFT code, 2 runs (2 to 4 atoms): 8 to 26 s each on 8 vCPUs (AMD EPYC).", "r²SCAN single point, with a search for lower states, in our DFT code, 3 runs (72 atoms): 41 to 59 s each on 8 vCPUs (AMD EPYC).", "r²SCAN single point of a reference in our DFT code, 2 runs (2 to 4 atoms): 3 to 4 s each on 8 vCPUs (AMD EPYC).", "G₀W₀ of the host in our DFT code (4 atoms): 4 s on 32 vCPUs (AMD EPYC).", "G₀W₀ of a doped supercell in our DFT code (72 atoms): 25 s on 32 vCPUs (AMD EPYC)."]}